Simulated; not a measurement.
{"formula": "NaHAt", "space_group": "P-1", "property": "refractive index and optical absorption", "method": {"name": "r²SCAN with spin–orbit coupling, by independent particles, with the shift that would give HSE06's gap without the coupling, and without excitons, local fields or phonons", "program": "dft", "known_error": "In our tests it missed 15 measured gaps of compounds of Tl, Pb or Bi by 0.4 eV on average, mostly too low, and eight refractive indices were 4% too high."}, "notes": ["Each transition is smeared by 0.1 eV, which limits how well an onset is placed.", "The onsets rest on HSE06's gap, which is too narrow in such halides, and leave out excitons, which lower a real edge and so take back part of that error. In our tests on five, that gap lay from 1.5 eV under the measured edge of absorption to 0.3 above it.", "The remaining notes are on the crystal's structure and ground state.", "Nearly all the compounds of At from which the hull is built are copies of like elements' compounds, so a missing competing phase is likelier than usual.", "Spin–orbit coupling, left out unless a result names it, is strong in At. In our r²SCAN tests it raised four astatides' formation energies by 0.2 eV per At atom, lowered KAtF₄'s by as much, and narrowed the astatides' gaps by up to 0.9 eV.", "The gap in r²SCAN+rVV10 is typically 20 to 30% too narrow, by our tests.", "With spin–orbit coupling a gap in r²SCAN+rVV10 is usually too narrow, so it needn't be nearer the real one than the gap without."], "structure": {"cell": {"a": 5.326, "b": 5.673, "c": 6.608, "alpha": 88.06, "beta": 89.66, "gamma": 62.95}, "sites": [["Na", "2i", 0.1585, 0.1902, 0.245], ["H", "2i", 0.4768, 0.5574, 0.0339], ["At", "2i", 0.1661, 0.172, 0.744]], "relaxed_in": "r²SCAN+rVV10", "starting_structure": "a guess, made by putting other elements into another crystal's structure, with its cell estimated from like compounds, by learned potentials and a fit to DFT's volumes"}, "values": {"refractive_index_at_long_wavelengths": 1.86, "electronic_permittivity": 3.45, "refractive_index_at_589_nm": 1.94, "refractive_index_at_589_nm_by_polarisation": {"perpendicular to the bc plane": 1.92, "at 10° from b": 1.92, "at 8° from c": 1.97}, "birefringence_at_long_wavelengths": 0.043, "birefringence_at_589_nm": 0.052, "abbe_number": 14, "onset_of_direct_absorption_at_1_per_μm_eV": 3.42, "onset_above_band_gap_eV": 0.02, "onset_of_direct_absorption_at_10_per_μm_eV": 4.03, "direct_absorption_at_589_nm_per_μm": 0, "efficiency_of_an_ideal_solar_cell_0.5_μm_thick_by_direct_absorption_percent": 1.6}, "ground_state": {"method": "r²SCAN+rVV10", "program": "dft", "energy_above_hull_meV_per_atom": 52, "magnetic_order": "none"}, "notes_on_the_results": {"notes": ["Every transition is moved up by 0.25 eV, which without the coupling would make the least direct gap 4.13 eV, as in HSE06. The coupling narrows r²SCAN's least direct gap by 0.73 eV, to 3.14 eV, which the shift makes 3.40 eV. It narrows r²SCAN's band gap by 0.73 eV, and the same change turns the 4.13 eV in HSE06 into 3.40 eV.", "Some polarisation reaches 1 per μm at 3.40 eV, and at 3.66 eV all of them do, a spread of 0.27 eV. The first polarisation lies nearly perpendicular to the ab plane and the last at 27° from b, 88° apart.", "Up to 10 eV, the mean ε₂, smoothed by 0.1 eV, has peaks of 3.6 at 4.9 eV and 5.0 at 6.9 eV.", "Without the coupling, by the same functional and shift, absorption would reach 1 per μm at 4.16 eV, which is 0.03 eV above its band gap of 4.13 eV; the spread between polarisations would be 0.41 eV; the index at 589 nm would be 1.88; the Abbe number would be 19.0; a film's efficiency would be 0.0%."]}, "run_times": {"this_property": ["r²SCAN single point, 2 runs (6 atoms): 9 s (60 k-points) and 28 s (252 k-points) on 4 vCPUs (Intel Xeon).", "r²SCAN single point with band energies (6 atoms, 60 k-points, bands at 202 k-points): 8 s on 16 vCPUs (Intel Xeon).", "r²SCAN single point with band energies (6 atoms, 60 k-points, bands at 7 k-points): 9 s on 4 vCPUs (Intel Xeon).", "HSE06 single point with band energies (6 atoms, 48 k-points, bands at 5 k-points): 33 s on 16 vCPUs (Intel Xeon).", "r²SCAN+SOC single point with band energies (6 atoms, 60 k-points, with a search for the band edges over many further k-points): 41 s on 16 vCPUs (AMD EPYC).", "r²SCAN+SOC single point with independent-particle optics (6 atoms, 180 k-points, 1,440-point k-mesh for the optics, 64 empty bands): 18 min on 16 vCPUs (Intel Xeon).", "r²SCAN single point with independent-particle optics (6 atoms, 180 k-points, 1,440-point k-mesh for the optics, 32 empty bands): 99 s on 16 vCPUs (Intel Xeon).", "r²SCAN single point with independent-particle optics (6 atoms, 100 k-points, 32 empty bands, k·p interpolation between the k-points): 6.9 min on 4 vCPUs (Intel Xeon).", "Together these used 6.2 vCPU-hours."]}}